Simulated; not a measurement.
{"formula": "UH4C8O6", "space_group": "P-1", "property": "spin–orbit splittings at the band edges", "method": {"name": "r²SCAN with spin–orbit coupling", "program": "dft", "known_error": "In our tests on 11 semiconductors with no atom heavier than tellurium, r²SCAN's split-off energies were typically 5% under the measured ones (in Carrier and Wei, arXiv:cond-mat/0403409), while its gaps are usually too narrow, and its spin splittings have had only one test against measurement (Sakano et al., arXiv:1205.3005)."}, "notes": ["The bands, and so the gap, were made self-consistent with spin–orbit coupling, with no atom moved.", "The crystal has an inversion, which with time reversal keeps every level twofold, so no band's spins are split.", "Coordinates of k are in the reciprocal axes of the conventional cell.", "The remaining notes are on the crystal's structure and ground state.", "The gap in r²SCAN+rVV10 is typically 20 to 30% too narrow, by our tests.", "With spin–orbit coupling a gap in r²SCAN+rVV10 is usually too narrow, so it needn't be nearer the real one than the gap without."], "values": {"r²SCAN_gap_without_the_coupling_eV": 2.1, "r²SCAN_gap_with_the_coupling_eV": 1.94, "valence_top_at": "zone-boundary point k = (0.5, 0.5, 0.5)", "conduction_bottom_at": "zone-boundary point k = (0, 0.5, −0.5)", "valence_spin_splitting_meV": 0, "valence_spin_splitting_coefficient_α_eV_Å": 0, "conduction_spin_splitting_meV": 0, "conduction_spin_splitting_coefficient_α_eV_Å": 0}, "structure": {"cell": {"a": 5.04, "b": 5.535, "c": 8.326, "alpha": 90.61, "beta": 86.69, "gamma": 69.89}, "sites": [["U", "1a", 0, 0, 0], ["H", "2i", 0.2189, 0.2105, 0.4947], ["H", "2i", 0.285, 0.4395, 0.2493], ["C", "2i", 0.3413, 0.3374, 0.4958], ["C", "2i", 0.3772, 0.4661, 0.3594], ["C", "2i", 0.4235, 0.237, 0.7838], ["C", "2i", 0.4642, 0.371, 0.6366], ["O", "2i", 0.0092, 0.7335, 0.8762], ["O", "2i", 0.238, 0.1309, 0.789], ["O", "2i", 0.4226, 0.7674, 0.1]], "relaxed_in": "r²SCAN+rVV10", "starting_structure": "a measured one from the Crystallography Open Database"}, "ground_state": {"method": "r²SCAN+rVV10", "program": "dft", "energy_above_hull_meV_per_atom": 165, "magnetic_order": "none"}, "notes_on_the_results": {"notes": ["Without the coupling, neither edge is a threefold level that lies clear of the other bands, so no split-off energy is given."]}, "run_times": {"this_property": ["r²SCAN single point (19 atoms, 48 k-points): 14 s on 4 vCPUs (AMD EPYC).", "r²SCAN single point (19 atoms, 180 k-points): 11 s on 16 vCPUs (AMD EPYC).", "r²SCAN single point with band energies, 2 runs (19 atoms, 48 k-points): 9 s (bands at 52 k-points) and 10 s (bands at 175 k-points) on 16 vCPUs (AMD EPYC).", "r²SCAN+SOC single point with band energies (19 atoms, 48 k-points, with a search for the band edges over many further k-points): 3.8 min on 16 vCPUs (AMD EPYC).", "Together these used 69 vCPU-minutes."]}}